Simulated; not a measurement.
{"formula": "CsCa(NO2)3", "space_group": "R3", "property": "piezoelectric response", "method": {"name": "r²SCAN, from the Berry phases and stresses of strained cells, the Born charges and the vibrations at Γ, at 0 K", "program": "dft", "known_error": "In our tests of r²SCAN on three crystals like wurtzite, d₃₃ was 2 to 20% from the measured one, and a soft crystal's coefficients, or those whose electrons' and atoms' parts largely cancel, can be much further off."}, "notes": ["The coefficients are the independent ones of one domain, in Voigt's notation, with x along a and y in the plane of a and b. e is for a held strain, and d for a free crystal. Both change sign in the inverted crystal.", "The remaining notes are on the crystal's structure and ground state.", "The gap in r²SCAN is typically 20 to 30% too narrow, by our tests."], "caution": "Some of these results are doubtful; see the notes after them.", "values": {"largest_longitudinal_e_C_per_m2": 0.09, "largest_longitudinal_d_pC_per_N": 2.6, "largest_shear_d_pC_per_N": 4.9, "size_of_hydrostatic_d_pC_per_N": 0.4, "largest_longitudinal_g_mV_m_per_N": 59.0, "largest_thickness_coupling_k2_percent": 0.4, "largest_shear_thickness_coupling_k2_percent": 0.7, "largest_clamped_film_e31f_C_per_m2": 0.09, "largest_harvesting_figure_GPa": 0.2, "e_C_per_m2": {"e11": -0.06, "e14": -0.02, "e15": -0.05, "e22": 0.03, "e31": -0.02, "e33": 0.01}, "d_pC_per_N": {"d11": -2.0, "d14": 0.0, "d15": -2.2, "d22": 0.8, "d31": -0.7, "d33": 1.0}, "elastic_constants_GPa": {"C11": 44.7, "C12": 17.3, "C13": 23.3, "C33": 43.5, "C44": 19.6, "C14": 5.8, "C15": 0.4}}, "structure": {"cell": {"a": 7.803, "c": 9.616}, "sites": [["Cs", "3a", 0, 0, 0], ["Ca", "3a", 0, 0, 0.4661], ["N", "9b", 0.1744, 0.7939, 0.3122], ["O", "9b", 0.0088, 0.7756, 0.2835], ["O", "9b", 0.104, 0.3608, 0.4178]], "relaxed_in": "r²SCAN", "starting_structure": "a calculated one from the Materials Project"}, "ground_state": {"method": "r²SCAN", "program": "dft", "energy_above_hull_meV_per_atom": 108, "magnetic_order": "none"}, "notes_on_the_results": {"notes": ["The longitudinal e is largest in size along (x, y, z) = (0.91, 0.17, 0.37), at −0.09 C/m². Of that, +0.13 comes from the electrons with the atoms held, and −0.22 from the atoms' shifts.", "A plate's most nearly longitudinal thickness vibration has a coupling k² of up to 0.4%, with the plate's normal along (x, y, z) = (−0.56, 0.78, 0.27). Along it, the static permittivity with the cell held is 5.0, and the stiffness against stretching is 49 GPa. A shear thickness vibration's k² is up to 0.7%, with the normal along (x, y, z) = (0.71, 0.71, 0.04). Its motion is along (x, y, z) = (0.20, −0.49, 0.84), with an e of 0.08 C/m² in size and a stiffness at zero field of 20.8 GPa. The static permittivity along that normal is 5.0.", "In a film that its substrate holds in the plane, the transverse coefficient e₃₁,f, which is the charge on its faces for a stretch in the plane, is up to 0.09 C/m² in size, with the film's normal along (x, y, z) = (0.91, 0.23, 0.34). With that normal, e₃₁,f is +0.09 C/m² for a stretch along (x, y, z) = (−0.05, 0.88, −0.47), against +0.05 for one across that. Of the +0.09, −0.09 comes from the electrons with the atoms held, and +0.18 from the atoms' shifts, to which the vibration at 1279 cm⁻¹ (62% N and 38% O, by kinetic energy) gives +0.09. The harvesting figure e₃₁,f²/ε is up to 0.20 GPa, with the normal along (x, y, z) = (0.91, 0.23, 0.34), where the film's relative permittivity is 5.0.", "In size, the largest longitudinal d is 2.6 pC/N, along (x, y, z) = (−0.58, 0.76, 0.29). The largest voltage coefficient g of a plate with electrodes on its faces, which is d over the free crystal's permittivity, both along its normal, is 59.0 mV m/N, along (x, y, z) = (−0.58, 0.76, 0.30). The largest shear coefficient of any cut is 4.9 pC/N in size, with the field along (x, y, z) = (−0.12, 0.99, 0.00), and the shear in a plane that contains the field. The hydrostatic coefficient, which is the polarisation that an equal pressure on all sides gives, is 0.4 pC/N in size. For a field along the polar axis, in whichever sense gives the larger result, the least of the three principal strain coefficients is −0.7 pC/N. That is no further from zero than its error of 0.8 pC/N, so its sign isn't settled.", "No total e here reaches 0.1 C/m², and two programs' values can differ by 0.02 C/m², so e and the figures that follow from it are rough."]}, "run_times": {"this_property": ["r²SCAN DFPT Γ-point phonons, permittivity and Born charges with their ground state (11 atoms, 54 k-points, further k-points of its own for the field's response): 15 s on 16 vCPUs (AMD EPYC).", "r²SCAN single point with Berry-phase polarisation, 5 runs (11 atoms, 5×5×5 k-mesh): 10 to 17 s each on 4 vCPUs (Intel Xeon), summing to 74 s.", "Together these used 8.9 vCPU-minutes."]}}